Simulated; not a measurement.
{"formula": "MnO", "space_group": "Fm-3m", "property": "the elastic constants, and the bulk, shear and Young's moduli, in HSE06", "method": {"name": "small strains in HSE06, starting from the crystal as relaxed in HSE06", "program": "dft", "run_in": "HSE06", "as_run": ["The DFT code strained the relaxed crystal in HSE06. Its stresses aren't corrected for its coarse k-mesh, since r²SCAN may not hold this insulator's state."], "in_general": "The crystal is relaxed in HSE06, with D3 dispersion if its ground state is in HSE06+D3 or has layers, chains or molecules, and strained slightly along each independent direction, in its magnetic order. Each cell's atoms are relaxed on a coarse k-mesh, and r²SCAN's change of stress on a fine one corrects for that, except in magnetic, correlated or nearly gapless insulators. The moduli are Hill's means at 0 K. The DFT code relaxes the crystal and each strained cell's atoms, and gives the stresses. Our own scripts combine them and fit the constants."}, "notes": ["The DFT code strained the relaxed crystal in HSE06. Its stresses aren't corrected for its coarse k-mesh, since r²SCAN may not hold this insulator's state."], "values": {"bulk_modulus_in_HSE06_in_GPa": 162, "shear_modulus_in_HSE06_in_GPa": 67, "Young's_modulus_in_HSE06_in_GPa": 178}, "structure": {"cell": {"a": 4.428}, "sites": [["Mn", "4a", 0, 0, 0], ["O", "4b", 0.5, 0.5, 0.5]], "relaxed_in": "HSE06", "starting_structure": "a measured one from the Crystallography Open Database"}, "notes_on_the_results": {"notes": ["Elastic constants in GPa (atoms relaxed under strains of about 1%, averaged over magnetic domains): C₁₁ = 231, C₁₂ = 127, C₄₄ = 80.2.", "A polycrystal, by Hill's mean: bulk modulus 162 GPa, shear modulus 67.5 GPa, Young's modulus 178 GPa, Poisson's ratio 0.32."]}, "run_times": {"this_calculation": ["HSE06 relaxation in a fixed cell for the elastic constants, 5 runs (4 atoms, 108 k-points, spin-polarised, 1 step): 7 to 62 s each on 16 vCPUs (Intel Xeon), summing to 3.1 min."]}}